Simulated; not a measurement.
{"formula": "Rb7EuFe6O2(PO4)8", "space_group": "P-1", "property": "Mössbauer parameters", "of": {"nucleus": "151Eu"}, "method": {"name": "r²SCAN", "program": "dft", "known_error": "In our tests its isomer shifts missed 26 measured ones by 1.3 mm/s on average, of a range of 14."}, "notes": ["The parameters are for atoms at rest. Velocities are for the γ ray of 21.54 keV. They are calculated without the U, on the structure and in the magnetic order that r²SCAN+U gave. The coupling is eQVzz, for the ground level's tabulated quadrupole moment Q of +903 mb (Stone, IAEA, INDC(NDS)-0833, 2021).", "The isomer shift is against EuF₃, from the density at the nucleus by a straight line that is fitted to the measured shifts of 26 sites. It spreads the shifts of Eu(II) about half as widely again as they are measured. For Eu(III) it has held only in oxides and a fluoride. Beside Cl and Br, r²SCAN left that ion partly divalent, and its shift 4 mm/s too low. We haven't compared this nucleus's calculated couplings with measured ones.", "Spin–orbit coupling is left out, which can move the gradients at and beside Eu. In our tests it moved some heavy elements' by next to nothing, and Bi's in Bi₂Se₃ by over half.", "The gradients are those of the magnetic state, whose order, uneven filling of the orbitals or slight distortion can give a site a gradient or an asymmetry that the structure's symmetry forbids.", "The line was fitted to shifts from −13.6 to +0.8 mm/s, so one outside that range may be further off.", "The remaining notes are on the crystal's structure and ground state.", "r²SCAN puts Eu's filled 4f levels too high, which narrows the gap of a compound of divalent Eu or closes it, and its volume can be 5% too small. It also binds trivalent Eu too weakly, by about 0.6 eV for each Eu atom beyond its usual error, in our test against measurement.", "Beside the open 4f shell of trivalent Ce, Eu or Yb, the gap in r²SCAN+U usually opens at the 4f levels, and was 4 to 8 times too narrow in our tests on five oxides.", "r²SCAN+U can choose the wrong magnetic order, or give one to a crystal that really has none."], "caution": "The crystal's structure or ground state is in some doubt; see the notes after the results.", "structure": {"cell": {"a": 9.324, "b": 9.93, "c": 10.029, "alpha": 92.02, "beta": 93.95, "gamma": 116.08}, "sites": [["Rb", "1a", 0, 0, 0], ["Rb", "2i", 0.126, 0.975, 0.3754], ["Rb", "2i", 0.1823, 0.4398, 0.9064], ["Rb", "2i", 0.4257, 0.791, 0.6587], ["Eu", "1g", 0, 0.5, 0.5], ["Fe", "2i", 0.3353, 0.0933, 0.7551], ["Fe", "2i", 0.3418, 0.4222, 0.2774], ["Fe", "2i", 0.3452, 0.8937, 0.0337], ["P", "2i", 0.0589, 0.7573, 0.783], ["P", "2i", 0.2902, 0.3307, 0.5704], ["P", "2i", 0.3045, 0.7338, 0.3075], ["P", "2i", 0.4107, 0.2321, 0.0387], ["O", "2i", 0.08, 0.6288, 0.712], ["O", "2i", 0.1166, 0.2704, 0.218], ["O", "2i", 0.1265, 0.7828, 0.9316], ["O", "2i", 0.1471, 0.9032, 0.7092], ["O", "2i", 0.165, 0.3914, 0.5547], ["O", "2i", 0.2075, 0.7141, 0.4287], ["O", "2i", 0.2155, 0.1751, 0.6283], ["O", "2i", 0.2424, 0.8053, 0.199], ["O", "2i", 0.2834, 0.5801, 0.2497], ["O", "2i", 0.3175, 0.2189, 0.9004], ["O", "2i", 0.3215, 0.086, 0.1085], ["O", "2i", 0.339, 0.3058, 0.4297], ["O", "2i", 0.4122, 0.3672, 0.1195], ["O", "2i", 0.413, 0.7332, 0.9724], ["O", "2i", 0.4335, 0.4407, 0.6632], ["O", "2i", 0.432, 0.0071, 0.8765], ["O", "2i", 0.4834, 0.8379, 0.3551]], "relaxed_in": "r²SCAN+U (U = 2.5 eV on Fe)", "starting_structure": "a calculated one from the Materials Project"}, "values": {"sites": {"Eu": {"isomer_shift_mm_per_s": 1.1, "quadrupole_coupling_mm_per_s": null}}}, "ground_state": {"method": "r²SCAN+U", "program": "dft", "energy_above_hull_meV_per_atom": 0, "magnetic_order": "ferrimagnetic", "kind_of_order_is_decided_in_this_method": false}, "notes_on_the_results": {"notes": ["At Eu the calculation gives a quadrupole coupling eQVzz of +9.94 mm/s, from Vzz = +7.91 at 79° to its shortest bond (to O) and η = 0.54, with Vzz in 10²¹ V/m².", "No quadrupole coupling is given as a value, since the f shell isn't half full, and this calculation can't be relied on for which of its orbitals are filled.", "No hyperfine field is given, since in our tests at Eu and Gd its contact part was 3 to 8 times the whole measured field.", "The remaining notes are on the crystal's structure and ground state.", "Its Eu has a moment of about 6 μB, which marks it as trivalent, or nearly so. The real trivalent ion has no moment in its ground state, since its orbital moment, which is left out here, cancels its spin. r²SCAN+U also puts its one empty majority-spin 4f level at or just above the Fermi level, which closes any real gap or makes it far too narrow.", "The magnetic order is undecided, since the lowest states are too close to rank with confidence.", "The electrons with a U may settle in several states, and this is the lowest that a search found in this cell."]}, "run_times": {"this_property": ["r²SCAN single point, 2 runs (56 atoms, spin-polarised): 3.4 min (18 k-points) and 7.7 min (48 k-points) on 16 vCPUs (AMD EPYC).", "r²SCAN single point with electric field gradients (56 atoms, 48 k-points, spin-polarised): 6.9 min on 16 vCPUs (AMD EPYC).", "Together these used 4.8 vCPU-hours."]}}